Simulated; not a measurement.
{"fragment": "H2", "formula": "H2", "covered_by": "Cl*, 12 in the cell, or 8.9 a nm²", "face": "Mo₃Si(110)", "about": "Part of a network of reactions for the thermal atomic layer deposition of Mo3Si on itself. The slab was cut from the crystal at rev-vdW-DF2's lattice (a = 4.891 Å), and is 6.7 Å thick, with its lowest 44% of atoms held and Si outermost. In rev-vdW-DF2 it had the lowest surface energy of 15 endings of 5 low-index faces that aren't polar, each in its smallest cell, at chemical potentials midway between those of the film's equilibria with its two neighbouring solids. In rev-vdW-DF2's tests of this slab with Cl, CO and an adatom, a finer k-mesh than the energies' moved an energy of adsorption by up to 0.008 eV (0.5%), a wider cell (where the site was the same) by 0.005 eV (0.3%), and more held layers by 0.05 eV (3.1%), where the percentages are of those energies' mean size.", "method": "Plane-wave PAW DFT in our DFT code. rev-vdW-DF2 made the structures and vibrations, from starts that learned potentials proposed, and r²SCAN+rVV10, optB88-vdW and RPBE are single points on those structures. optB88-vdW is close kin to rev-vdW-DF2, so their agreement shows little. RPBE has no dispersion, so it binds large fragments too weakly, to the slab and to each other. A star marks what is adsorbed. Energies are electronic, with no zero-point energy unless they say so. PET-MAD ran with D3 dispersion. The slab is Mo48Si24, with its lowest 32 atoms held, in a cell of 1.35 nm² by 25 Å, with a dipole correction. Its k-mesh is 2×2 shifted for structures and 3×3 shifted for energies, which are extrapolated from a Gaussian smearing of 0.2 eV. Each energy had a search for lower electronic states. rev-vdW-DF2's also tested for a magnet, and the other methods have spin only where it found one. In a bond or a structure the slab's atoms are marked (s) and the layer's (l), and z is from the slab's highest atom under the layer alone. Atoms count as bonded within 1.22 times the sum of their covalent radii plus 0.1 Å, and hollows of different stacking aren't told apart. Wavenumbers are with the slab held still, so by the reduced mass the stretch of a bond to one of its atoms is too low, by up to about half where that atom is much the lighter. The layer is held still too, so the stretch of a heavy atom's bond to one of its light atoms can be several times too low. The layer's copies are spectators, and whatever the equation names is added to them. Every structure has that same count, which stay whole on the slab but are arranged anew, and its energy is taken against the layer alone, as its own search arranged it, which needn't be the lowest way. What is added can squeeze the spectators into the rest of a small cell, which can cost more than on a wide face at this coverage. Only a metal atom that is added, bare or in a complex, may bond to spectators, and not if one of its ligands is their like. Any other bond to one counts as another species, and so as another step. Whether such a layer would form, or last at a process's temperature, isn't tested here.", "the_layer_alone_in_rev-vdW-DF2": {"copies_by_their_bonds": {"Cl to 1 Mo": 4, "Cl to 1 Si": 4, "Cl to 1 Mo and 1 Si": 4}}, "known_errors": ["Against 9 binding energies of H, O and small molecules on Ru, Rh and Ir, derived from measurements, the mean absolute error was 0.33 eV (29% of the mean size) in rev-vdW-DF2, 0.49 (43%) in r²SCAN+rVV10, 0.33 (29%) in optB88-vdW and 0.29 (25%) in RPBE. In rev-vdW-DF2, all of them were too strong. RPBE's error is mostly that of NH₃ and two alkanes, which it binds too weakly or not at all. In rev-vdW-DF2, 7 differences between them of over 0.2 eV (0.61 on average) were 25% off, and 100% had the right sign. So rev-vdW-DF2 missed our pass mark (0.2 eV and 25%, with differences under 50% off and 85% right in sign). Trends between faces are barely tested. No measured case had a halogen, a precursor or a large ligand, or was on Mo or a compound.", "That check is of clean faces. Among spectators only two values were checked, water's binding among O on Ru and CO's barrier to burning among O on Rh (with 0.44 of a layer, against the measured 0.5), and the mean absolute error was 0.18 eV (20% of the mean size) in rev-vdW-DF2, 0.33 (37%) in r²SCAN+rVV10, 0.18 (21%) in optB88-vdW and 0.27 (30%) in RPBE. These are too few for a pass.", "A lower arrangement may exist. A fragment that is no step's reactant has seldom had such a start.", "Of 161 random states and tops on covered faces, a search twice as long from another seed found one lower by over 0.1 eV for 29 (18%), by 1.12 eV at most, and only a higher one for 25. It found one for 1 of the 2 that had none.", "In 14 random cases with no spin in the narrower cells, VASP's r²SCAN+rVV10 gave the saddles' heights over their two ends within 0.008 eV of this program's on average (1.0% of their mean size), and 0.04 eV at worst."], "search": "The learned potential PET-MAD relaxed 56 starts, and then 32 changes to the lowest. The starts brought the free molecule down onto the layer or into a hole in it, or took its poses from the clean face, so a lower form may lie behind a barrier. Another learned potential relaxed the lowest again. DFT relaxed 5 of the proposed structures.", "reaction": "H2(g) → H2*", "its_energy_eV": {"covered": {"rev-vdW-DF2": -0.05, "r²SCAN+rVV10": -0.04, "optB88-vdW": -0.07, "RPBE": 0.01, "range": "0.08 eV, of values near zero (0.03 eV without RPBE)", "signs": "too near zero to tell"}, "clean": {"rev-vdW-DF2": -0.38, "r²SCAN+rVV10": -0.45, "optB88-vdW": -0.32, "RPBE": -0.16}}, "rise_from_the_clean_face_eV": {"rev-vdW-DF2": 0.32, "r²SCAN+rVV10": 0.4, "optB88-vdW": 0.25, "RPBE": 0.17, "range": "0.23 eV, 81% of their mean size (0.15 eV without RPBE)", "signs": "agree"}, "in_rev-vdW-DF2": {"bonded": "it lies clear of the slab", "bonded_on_the_clean_face": "H to 1 Mo (×2)", "bonds_to_the_slab_Å": "none, and the nearest contact is 4.43 Å", "own_bonds_Å": {"H1–H2": 0.75}, "bader_charge_e": 0.0, "bader_charges_e": {"H1": -0.0, "H2": 0.0}, "work_function_eV": {"the_layer_alone": 5.84, "with_it": 5.84}, "wavenumbers_cm-1": "28 78 100 128 139 4284", "to_the_nearest_spectators_Å": ["H2–Cl(l) 3.26", "H2–Cl(l) 3.33", "H2–Cl(l) 3.36"], "structure_Å": "H1 0.00 0.00 4.57; H2 -0.27 0.53 4.11; Cl(l) -2.66 -0.15 2.01; Cl(l) -0.68 2.81 1.72; Cl(l) 1.86 0.25 1.53"}, "notes": ["H2* is bound differently on the clean face (H to 1 Mo (×2)), so the two faces' values are of unlike states."], "run_times": ["a search for a fragment's layers with the learned potential PET-MAD (92 atoms): 3,029 s on 16 vCPUs (AMD EPYC).", "anneals by molecular dynamics, and relaxations with a learned potential, and not DFT (84 atoms): 100 s on one shared H100.", "relaxations with a learned potential, and not DFT, 2 runs (84 to 86 atoms): 2 s each on one shared H100.", "rev-vdW-DF2 relaxation of a slab in our DFT code, 9 runs (84 to 86 atoms): 75 to 734 s each on 16 vCPUs (AMD EPYC, Intel Xeon).", "rev-vdW-DF2 single point on a slab in our DFT code, with a search for lower electronic states, 7 runs (84 to 86 atoms): 25 to 942 s each on 16 vCPUs (AMD EPYC, Intel Xeon).", "a search for a fragment's poses with the learned potential PET-MAD (74 atoms): 199 s on 16 vCPUs (AMD EPYC).", "a search for a fragment's poses among spectators with the learned potential PET-MAD (86 atoms): 482 s on 16 vCPUs (AMD EPYC).", "r²SCAN+rVV10 single point on a slab in our DFT code, with a search for lower electronic states, 4 runs (84 to 86 atoms): 113 to 298 s each on 16 vCPUs (AMD EPYC, Intel Xeon).", "optB88-vdW single point on a slab in our DFT code, with a search for lower electronic states, 4 runs (84 to 86 atoms): 41 to 96 s each on 16 vCPUs (AMD EPYC, Intel Xeon).", "RPBE single point on a slab in our DFT code, with a search for lower electronic states, 4 runs (84 to 86 atoms): 34 to 47 s each on 16 vCPUs (AMD EPYC).", "rev-vdW-DF2 force constants of an adsorbate by finite differences in our DFT code (86 atoms): 211 s on 16 vCPUs (AMD EPYC).", "rev-vdW-DF2 relaxation with a molecule's height held in our DFT code, with the learned potential PET-MAD choosing the steps, 2 runs (86 atoms): 302 to 660 s each on 16 vCPUs (AMD EPYC, Intel Xeon)."]}